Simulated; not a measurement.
{"formula": "LaAgOS", "space_group": "P4/nmm", "property": "point defect", "of": {"defect": "N on O's site"}, "method": {"name": "HSE06 supercell at one k-point, with the atoms held where r²SCAN left them after a search in PBEsol, and corrected for its size", "program": "VASP 6.6.1, with our DFT code for the band gap and the permittivities, and pydefect 0.10.1 for the correction"}, "notes": ["Charges from +3 to −1 were calculated, in a supercell of 64 atoms whose images lie 11.5 Å apart. There, at one mean-value k-point, away from Γ, VASP relaxed 16 defect structures with PBEsol, and then, with r²SCAN, the best at each charge that the defect held. A relaxation stops, often at its first step in the second functional, once it is predicted to gain under 4 meV more in the first or 8 meV in the second, and that gain is counted. One that runs out of steps may have up to 50 meV left. The size correction (after Kumagai and Oba) uses a static permittivity of 16 to 32 by axis.", "Only the nearest neighbours are listed, so longer bonds may be left out.", "The remaining notes are on the crystal's structure and ground state.", "r²SCAN puts Cu's and Ag's filled d levels too high, so such a compound's gap is typically 0.6 to 1.1 eV too narrow, and can close."], "caution": "Some of these results are doubtful; see the notes after them.", "structure": {"origin_choice": 2, "cell": {"a": 4.069, "c": 9.1}, "sites": [["Ag", "2a", 0.75, 0.25, 0], ["La", "2c", 0.25, 0.25, 0.3646], ["O", "2b", 0.75, 0.25, 0.5], ["S", "2c", 0.25, 0.25, 0.8081]], "relaxed_in": "r²SCAN", "starting_structure": "a measured one from the Crystallography Open Database"}, "values": {"host_band_gap_eV": 2.38, "stable_charges": null, "transition_levels": [{"charges": "+2/-1", "above_valence_band_eV": null, "below_conduction_band_eV": null}]}, "ground_state": {"method": "r²SCAN", "program": "our DFT code", "energy_above_hull_meV_per_atom": 0, "magnetic_order": "none"}, "notes_on_the_results": {"notes": ["The perfect crystal gains by a distortion that a defect or a carrier set off in another calculation, so it is probably unstable at 0 K, and these numbers are for the undistorted form.", "VASP then ran HSE06 on four of the defect's structures and on the perfect cell, with the atoms held. Those are the states that were stable in r²SCAN or might become so, and the hybrid hasn't tested any other charge. The valence-band top is the perfect cell's highest level, moved by r²SCAN's step from its k-point to the true top, and the gap of 2.4 eV is HSE06's by our DFT code.", "The study in r²SCAN has these doubts. The closed shell at a charge of +1 came out unstable beside a stable open one, from whose structure it wasn't started. So a lower form or spin of it may have been missed, and its energy and levels aren't settled. The hybrid ran only on its structures, so a level beside a charge of +1 isn't settled here either.", "As the Fermi level rises through the gap, the defect's charge seems to go from +2 to −1. (+2/−1) isn't settled, and came out 0.49 eV above the valence-band top and 1.88 eV below the conduction-band bottom. It takes more than one electron at once (negative U), and there the charge +1 lies 0.45 eV higher and 0 lies 0.05 eV higher.", "Counting from the valence-band top, the study from r²SCAN's energies, in the same gap, has (+2/−1) at 0.47 eV. Not all of that study's levels are settled.", "At a charge of −1, it has 4 La at 2.32 Å and 4 O at 2.92 Å, where O had 4 La at 2.38 Å and 4 O at 2.88 Å. At a charge of +2, with one unpaired electron and 88% of the atoms' spin on one N and one O, it has 3 O at 1.37 to 2.94 Å and 2 La at 2.47 Å, where O had 4 La at 2.38 Å and 4 O at 2.88 Å (of which 2 La are now 2.81 Å away and 1 O is now 3.37 Å away), and lies 0.6 Å off the site, and one O atom has moved 0.9 Å towards the defect's site."], "on_the_method": {"known_error": "Only two deep acceptors' levels were checked, which were 0.06 and 0.13 eV deeper than measured."}}, "run_times": {"this_property": ["Our DFT code, r²SCAN single point (8 atoms, 64 k-points): 6 s on 4 vCPUs (AMD EPYC).", "Our DFT code, HSE06 single point (8 atoms, 64 k-points): 19 s on 16 vCPUs (AMD EPYC).", "Our DFT code, r²SCAN single point with band energies (8 atoms, 128 k-points, bands at 4 k-points): 9 s on 4 vCPUs (AMD EPYC).", "Our DFT code, r²SCAN DFPT Γ-point phonons, permittivity and Born charges with their ground state (8 atoms, 100 k-points, further k-points of its own for the field's response): 22 s on 16 vCPUs (AMD EPYC).", "pydefect, finite-size charge corrections, 25 runs: 2 to 3 s each on 4 vCPUs, summing to 58 s.", "Its runs, timed or not, include those on the perfect crystal, and the semilocal search for the defect's structures."]}}